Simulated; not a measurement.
{"formula": "Tl2BiNpO6", "space_group": "Fm-3m", "property": "band gap", "method": {"name": "HSE06, without phonons or spin–orbit coupling, but for the values that name the coupling", "program": "dft", "known_error": "In our three tests on gaps that end in an empty f level, HSE06 without spin–orbit coupling lay 0 to 1.1 eV above the measured optical gap."}, "notes": ["The change that spin–orbit coupling makes to the gap is from HSE06 made self-consistent with it."], "values": {"band_gap_eV": 1.93, "gap_type": "indirect", "valence_top_at": "L", "conduction_bottom_at": "X", "least_direct_gap_eV": 1.96, "least_direct_gap_at": "L", "band_gap_with_spin_orbit_eV": 1.48, "least_direct_gap_with_spin_orbit_eV": 1.57}, "structure": {"cell": {"a": 8.721}, "sites": [["Tl", "8c", 0.25, 0.25, 0.25], ["Bi", "4a", 0, 0, 0], ["Np", "4b", 0.5, 0.5, 0.5], ["O", "24e", 0.2681, 0, 0]], "relaxed_in": "r²SCAN", "starting_structure": "a calculated one from the Alexandria database"}, "ground_state": {"method": "r²SCAN", "program": "dft", "energy_above_hull_meV_per_atom": 92, "band_gap_eV": 0.51, "band_gap_with_spin_orbit_eV": 0.36, "magnetic_order": "none"}, "notes_on_the_results": {"notes": ["The coupling changes the ground state's gap by at most a third, and on average narrows its direct gaps by under a third of the least one, so the bands are taken not to be inverted by it."]}, "run_times": {"this_property": ["HSE06 single point with band energies (10 atoms, 5×5×5 k-mesh, bands at 5 k-points): 95 s on 16 vCPUs (Intel Xeon).", "HSE06+SOC single point with band energies (10 atoms, 5×5×5 k-mesh, bands at 2 k-points): 5.1 min on 16 vCPUs (Intel Xeon).", "Together these used 1.8 vCPU-hours."]}}